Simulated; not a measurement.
{"formula": "KAs4O6(N3)", "space_group": "P6/mmm", "property": "band gap", "method": {"name": "HSE06, without phonons or spin–orbit coupling, but for the values that name the coupling", "program": "dft"}, "notes": ["The remaining notes are on the crystal's structure and ground state.", "r²SCAN makes azides too stable beside N₂. So an azide can seem stable though the real one would release energy by giving off N₂."], "values": {"band_gap_eV": 4.12, "gap_type": "indirect", "valence_top_at": "M", "conduction_bottom_at": "Γ", "least_direct_gap_eV": 4.45, "least_direct_gap_at": "M", "band_gap_with_spin_orbit_eV": 4.11}, "structure": {"cell": {"a": 5.237, "c": 9.551}, "sites": [["K", "1a", 0, 0, 0], ["As", "4h", "1/3", "2/3", 0.2714], ["O", "6i", 0.5, 0, 0.1698], ["N", "1b", 0, 0, 0.5], ["N", "2e", 0, 0, 0.3767]], "relaxed_in": "r²SCAN", "starting_structure": "a measured one from the Crystallography Open Database"}, "ground_state": {"method": "r²SCAN", "program": "dft", "energy_above_hull_meV_per_atom": 99, "band_gap_eV": 3.36, "magnetic_order": "none"}, "notes_on_the_results": {"notes": ["The gap with spin–orbit coupling is HSE06's, less the 0.01 eV that the coupling takes from the gap in r²SCAN on this structure."], "on_the_method": {"known_error": "In our tests on crystals other than halides to which it gave 4 to 6 eV, HSE06 missed 14 measured band gaps by 0.4 eV on average, nearly always too narrow, and 28 edges of absorption by as much, either way."}}, "run_times": {"this_property": ["HSE06 single point with band energies (14 atoms, 32 k-points, bands at 2 k-points): 15 s on 16 vCPUs (AMD EPYC).", "r²SCAN+SOC single point with band energies (14 atoms, 75 k-points, with a search for the band edges over many further k-points): 12 s on 16 vCPUs (AMD EPYC).", "Together these used 7.2 vCPU-minutes.", "Of these, the runs added for a study of the band edges with spin–orbit coupling (methods run: r²SCAN+SOC) used 3.2 vCPU-minutes.", "A calculation may also rest on runs that weren't added for it."]}}